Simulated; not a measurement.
{"formula": "VSnSb", "space_group": "Fddd", "property": "Bader charges", "method": {"name": "r²SCAN, with Bader's analysis of the density", "program": "our DFT code", "known_error": "In our tests on over 100 crystals, our DFT code's and VASP's mean charges of an element differed by 0.01 e in the median, and by about 0.3 e at most, in perchlorates, where our DFT code's match a calculation with all the electrons."}, "notes": ["A Bader charge is not an oxidation state: in a salt it's usually smaller, and in an alloy it also counts how the atoms share the space.", "Our own script averages the atoms' charges, and gives any maximum of the density on a bond between two like atoms of a non-metal or metalloid to those atoms.", "Electrons between the atoms, as in an electride, count as an atom's unless the density has a maximum there.", "The values leave out spin–orbit coupling.", "The remaining notes are on the crystal's structure and ground state.", "r²SCAN puts grey tin, the reference for Sn, about 0.1 eV per atom too far below white tin, the metal (against the real difference in Mehl et al., arXiv:2010.07168). So a metal's formation energy can be about 0.1 eV too high for each Sn atom, as our fit to measured intermetallics also finds, with a wide scatter. That changes its energy above the hull only where elemental Sn is a competing phase."], "caution": "The crystal's structure or ground state is in some doubt; see the notes after the results.", "structure": {"origin_choice": 2, "cell": {"a": 5.58, "b": 9.558, "c": 18.32}, "sites": [["V", "16g", 0.125, 0.125, 0.2517], ["Sn", "16g", 0.125, 0.125, 0.5452], ["Sb", "16f", 0.125, 0.289, 0.125]], "relaxed_in": "r²SCAN", "starting_structure": "a calculated one from the Open Quantum Materials Database"}, "values": {"mean_charges_e": {"V": 0.71, "Sn": -0.24, "Sb": -0.47}, "mean_basin_volumes_Å3": {"V": 12.3, "Sn": 23.7, "Sb": 25.1}}, "ground_state": {"method": "r²SCAN", "program": "our DFT code", "energy_above_hull_meV_per_atom": 138, "magnetic_order": "antiferromagnetic"}, "notes_on_the_results": {"notes": ["The remaining notes are on the crystal's structure and ground state.", "Another structure of this formula, one from OQMD in space group Fddd too but with its atoms arranged differently, lies 47 meV per atom below the crystal.", "Only some starts reach its moments, and DFT often gives such a metal moments that the real one lacks, so this one's may not be real."]}, "run_times": {"this_property": ["Our DFT code, r²SCAN single point with Bader charges (12 atoms, 384 k-points, spin-polarised): 1.9 min on 16 vCPUs (Intel Xeon)."]}}